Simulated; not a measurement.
{"film": "amorphous In–Ga oxide (In:Ga = 1:5)", "defect": "one added H", "series": "Added H atoms in amorphous In–Ga oxide (In:Ga = 1:5), from site to site", "method": "Plane-wave PAW DFT in our DFT code, at the one k-point (¼, ¼, ¼) and at the film's own fixed lattice. r²SCAN found the structures, with the middle of a smooth cutoff at 330 eV in the searches and then at 540 eV. HSE06, DD-PBE0 and HISS are single points at those structures, at 510 eV. DD-PBE0 has 1/ε∞ = 0.298 of exact exchange, by the film's calculated ε∞, and HISS is a double range-separated hybrid. An even number of electrons was relaxed without spin, and then tested for a lower magnetic state in r²SCAN, but in the hybrids only at saddles with a narrow gap. \"HSE06, relaxed\" is no single point, but has each structure converged again in HSE06. At each charge DFT relaxed starting structures about the site, and for a full shell that stayed there a learned potential proposed more. The lowest form at the site was taken, which needn't be the lowest in the cell. Where hops were searched, it then settled, step by step, into any lower minimum that it reaches with its electrons kept, either over less than 0.2 eV or, if that minimum is no hop away, by a way no higher than its lowest hop. Values are for the settled form unless they say otherwise. H was searched throughout one sphere, of radius 3.5 Å about an O, so its forms lie at different places. At +1 it's a hydroxyl. At −1 it was searched as H⁻ on metal, and separately as a hydroxyl beside two electrons that metals trap within 4.2 Å of the H, and a level takes the lower of those in each method unless it says otherwise. That second search mostly began by drawing two metals together as the O between them made way. It had no learned potential, hops or settling, so how fast its form arises is unknown, and charge 0 wasn't started from it. A formation energy has the Fermi level at the conduction edge, counts O from ½O₂ and H from ½H₂ at rest, and has Kumagai and Oba's correction for a charge's images. A level (q/q′) is the Fermi level at which those charges tie. Levels are counted from the same method's conduction edge in the perfect cell, with its atoms at rest, so a negative one is in the gap and a positive one in the band. That edge is at Γ, from a 2×2×2 mesh. Electrons that spread over more than a quarter of the atoms are the band's, and give no value. Atoms' shares and charges, lengths and harmonic wavenumbers are r²SCAN's. A free energy adds the ideal gas and three modes for each atom that comes or goes, and no other change in the film's vibrations or edges. To see whether the glass itself had relaxed, each full shell's form was undone, with any missing O put back in the best of up to 25 holes. A form one hop away wasn't, and may include such a gain. It's the end of one of the lowest few hops, and others may end lower. In, Ga and Zn count as bonded to O within 2.65, 2.35 and 2.5 Å, and to H within 2.45, 2.2 and 2.25. A bond to O is broken or made if it passes that by 0.15 Å on both sides. Coordinates are in Å from the O, the vacant site, the H or the middle of two H.", "film's_making": "The film is modelled by 8 cubic, periodic and stoichiometric cells of 180 atoms, with no surface and no hydrogen of their own. A learned potential cooled each from a melt, at 10 K/ps from 1,900 to 700 K, at no pressure. r²SCAN relaxed the cells to zero pressure, though a cube keeps a shear stress of about 1 GPa, and aged them: it put a vacancy (neutral, and +2) or a proton at each O, or a hydride beside each metal atom, relaxed, undid that and relaxed again, and kept any form that was over 0.04 eV lower with no O–O or metal–metal bond. A wider search can still find lower ones. A sputtered or ALD film isn't made so, and its structure may differ.", "known_errors": "At 34 sites r²SCAN's search was repeated with twice the effort and another seed. Of their 60 forms, 49 kept their energy within 0.05 eV. Seven came out lower, by up to 0.4 eV (about 30% of r²SCAN's gap), and four higher, by up to 0.75. Forms in five compositions were relaxed again in cells eight times as large, in r²SCAN at the lower cutoff and with no new search. Some bare vacancies then gave their electrons to the band, and fell by 0.4 to 1.5 eV (30% of r²SCAN's gap or more), so the small cell can hold forms that a film wouldn't. They were all three neutral ones whose filled level lay within 0.3 eV of the conduction edge, three of 13 from there to 0.7, and seven of nine at +1 within 0.6, but none of 13 deeper forms. With electrons kept at the defect, 39 levels moved by 0.05 eV (root mean square; 4% of that gap), and 81 formation energies by 0.06, but 20 others, in which more than five atoms move over 0.5 Å, by 0.18 (15%). At the same structures, 16 r²SCAN levels differed in VASP by 0.04 eV, and 40 formation energies by 0.07 (root mean squares; 3 and 5% of the gap). From each method's conduction edge, 29 levels lay on average 0.57 eV higher in r²SCAN than in the RPA with G₀W₀'s edge, and 0.40 higher in HSE06 (19 and 14% of G₀W₀'s gap). DD-PBE0's and HISS's differed from the RPA's by 2 and 5% of it (root mean squares), though their gaps are 17% wider. Those tests were made before the hydroxyl was searched at −1. With about twice the starts its energy stayed within 0.05 eV at 17 of 24 sites, fell at six, by up to 0.3 eV (about 25% of r²SCAN's gap), and rose at one, by 0.4. A site then also starts from the whole cell's other minima, which lowered about one in eight, by a median of 0.3 eV and up to 1.2. Others may be missed by as much. In cells eight times as large, 20 forms with two electrons trapped beside one H were relaxed again too. Five of the nine whose filled level lay over r²SCAN's conduction edge or within 0.3 eV of it gave them to the band, but none of 11 deeper ones. With their electrons kept, their levels moved by 0.05 eV (root mean square; 3% of r²SCAN's gap). With the hydroxyl, 13 r²SCAN levels differed in VASP by 0.02 eV (2% of the gap), and 11 lay on average 0.57 eV over the RPA's, HSE06's 0.36 over, DD-PBE0's 0.04 under and HISS's 0.06 over (19, 12, 1 and 2% of G₀W₀'s gap). The correction for images puts its whole charge at the H, which by a model of two point charges lowers its level by about 0.02 eV.", "lab_check": "We found no measured thermodynamic level or formation energy of this defect in an amorphous film, so those and their trends with composition are unchecked. r²SCAN and HSE06 make H a shallow donor in crystalline ZnO, In₂O₃ and β-Ga₂O₃, as H or muonium is observed to be, while DD-PBE0 and HISS put its (+1/−1) level 0.3 eV under β-Ga₂O₃'s conduction edge. In dense amorphous InGaZnO₄ each method makes the lowest H⁺ stabler than the lowest H⁻ up to the conduction edge, in all eight cells, and in HSE06 no neutral atom was stable at any of 58 sites, as measured carriers and muons imply. A hydroxyl beside two trapped electrons, which was searched after that check, is stabler than the cell's lowest H⁺ at the edge in one of them in DD-PBE0 and HISS, and in none in r²SCAN or HSE06. With no bar set, H⁻'s filled level there (at the 50 or so sites where it stood out from the valence band) was on average 27% shallower in HSE06 than a measured state that grows with H but may be OH's, and 3 to 6% deeper in HISS and DD-PBE0. Five of hydrogen's harmonic wavenumbers in crystalline ZnO and In₂O₃ were 5.3% from measured ones in r²SCAN (root mean square, with the stretches' anharmonicity taken out), which just misses our bar of 5%. HSE06's gap of amorphous InGaZnO₄ is 21% under measured ones, and DD-PBE0's and HISS's are 8 to 9% over.", "cell": {"atoms": "In12 Ga60 O108", "side_Å": 13.13, "film's_density_g/cm³": 5.5}, "site": "cell 6, site 110, an O that was chosen at random, apart from its cell's others", "cell's_gap_eV": {"r²SCAN": 1.68, "HSE06": 2.79, "DD-PBE0": 3.98, "HISS": 3.78, "HSE06, relaxed": 2.84}, "calculated_static_permittivity_in_the_correction": 11.8, "charges": [{"charge": "+1", "starting_structures": "59, of which 13 went to another place or bonding", "hydrogen_is": "a hydroxyl", "hydrogen": [{"nearest_O_Å": 0.997, "next_O_Å": 1.76, "between_those_O_Å": 2.74, "nearest_O's_metals": "Ga at 1.93 Å (4 O), Ga at 2.03 Å (5 O), In at 2.46 Å (6 O)", "Bader_charge_e": 0.62}], "from_the_chosen_site_Å": 1.04, "film's_change": {"furthest_move": "O by 0.68 Å", "move_over_0.5_Å": "1 O", "bonds_made": "1 Ga–O"}, "atoms_within_3.5_Å_xyz": "H 0.00 0.00 0.00; O 0.65 0.03 0.76; O -0.85 0.22 -1.53; O -1.34 -1.95 0.01; Ga 0.09 1.31 2.08; In 2.22 -1.06 -0.79; Ga 0.56 -1.53 2.06; Ga -2.45 -0.77 -0.95; O 1.73 0.42 -2.12; In -1.07 2.33 -1.09; O -1.22 2.25 1.14; O 1.39 -2.46 0.54; Ga 0.14 -0.19 -3.05; O 0.71 -2.10 -2.15; O -3.08 0.85 -0.22; O -0.24 -0.09 3.26; Ga -0.34 -3.18 -0.94", "H's_wavenumbers_cm⁻¹": [3099, 1217, 890], "formation_energy_eV": {"r²SCAN": 0.07, "HSE06": 0.33, "DD-PBE0": 0.83, "HISS": 0.74, "HSE06, relaxed": 0.36}, "of_which_the_images'_correction_in_r²SCAN_eV": 0.14, "to_add_for_a_free_energy_eV": {"for its H, against 0.05 bar of H₂": {"100 °C": 0.44, "250 °C": 0.57}}}, {"charge": "0", "searched_without": "any start from the hydroxyl beside trapped electrons, which with one electron may be a form too, and the lowest", "starting_structures": "2, of which 1 trapped their charge elsewhere in the film and 1 gave electrons to the conduction band", "no_form": "r²SCAN found none here, and the hybrids weren't tried."}, {"charge": "−1", "searched_as": "H⁻ on metal", "starting_structures": "45, of which 11 went to another place or bonding and 4 gave electrons to the conduction band", "hydrogen_is": "H on metal", "hydrogen": [{"nearest_O_Å": 2.617, "its_metals": "Ga at 1.55 Å (3 O)", "Bader_charge_e": -0.39}], "from_the_chosen_site_Å": 3.45, "film's_change": {"furthest_move": "Ga by 0.98 Å", "move_over_0.5_Å": "1 Ga", "bonds_broken": "1 Ga–O"}, "atoms_within_3.5_Å_xyz": "H 0.00 0.00 0.00; Ga -0.95 1.09 0.56; O 0.11 -2.61 -0.15; O 0.05 2.55 1.08; O -2.28 1.40 -0.74; O 2.63 -0.87 -0.40; O -1.92 0.36 2.05; O 1.14 -0.80 -2.49; Ga 1.53 -2.12 -1.24; In -1.65 -2.69 -1.30; In 2.69 0.61 -2.02; O -2.89 -1.88 0.23; Ga 1.61 3.06 0.29", "H's_wavenumbers_cm⁻¹": [1989, 619, 571], "highest_filled_Kohn–Sham_level_with_over_8%_on_H,_where_near_or_over_the_valence_edge_eV": {"r²SCAN": -2.13, "HSE06": -3.11, "DD-PBE0": -4.28, "HISS": -3.99, "HSE06, relaxed": -3.13}, "formation_energy_eV": {"r²SCAN": 1.12, "HSE06": 0.98, "DD-PBE0": 0.51, "HISS": 0.66, "HSE06, relaxed": 0.95}, "of_which_the_images'_correction_in_r²SCAN_eV": 0.11, "a_lower_form_one_hop_away": {"hop": "H moves among the metals", "barrier_in_r²SCAN_eV": 0.26, "formation_energy_eV": {"r²SCAN": 1.0, "HSE06": 0.87, "DD-PBE0": 0.39, "HISS": 0.56, "HSE06, relaxed": 0.84}}, "to_add_for_a_free_energy_eV": {"for its H, against 0.05 bar of H₂": {"100 °C": 0.31, "250 °C": 0.43}}}, {"charge": "−1", "searched_as": "a hydroxyl beside two trapped electrons", "starting_structures": "87, of which 34 went to another place or bonding, 16 gave electrons to the conduction band and 5 trapped their charge elsewhere in the film", "hydrogen_is": "a hydroxyl", "hydrogen": [{"nearest_O_Å": 1.001, "next_O_Å": 2.83, "between_those_O_Å": 3.67, "nearest_O's_metals": "Ga at 1.86 Å (4 O), In at 2.11 Å (6 O)", "Bader_charge_e": 0.52}], "trapped_electrons": {"of_the_highest_filled_level": "Ga with 3 O has 35% (and gains 0.98 e)"}, "from_the_chosen_site_Å": 2.94, "film's_change": {"furthest_move": "O by 1.08 Å", "move_over_0.5_Å": "3 O and 3 Ga", "bonds_broken": "3 Ga–O", "bonds_made": "2 Ga–O"}, "atoms_within_3.5_Å_xyz": "H 0.00 0.00 0.00; O -0.18 0.29 -0.94; Ga 0.58 -1.31 1.62; Ga 1.45 0.02 -1.79; In -1.88 -0.66 -1.75; O -1.29 -1.06 2.28; O -1.87 -2.26 -0.37; O 2.56 1.22 -0.87; O -2.98 0.04 -0.07; Ga -2.72 -1.37 1.14; O 2.16 -1.68 -1.81", "H's_wavenumbers_cm⁻¹": [2965, 1042, 686], "trapped_electrons'_Kohn–Sham_level_eV": {"r²SCAN": -0.04, "HSE06": -0.46, "DD-PBE0": -1.4, "HISS": -0.83}, "formation_energy_eV": {"r²SCAN": 1.34, "HSE06": 1.13, "DD-PBE0": 0.64, "HISS": 0.77}, "of_which_the_images'_correction_in_r²SCAN_eV": 0.1, "relaxed_at_+1,_in_r²SCAN_at_the_lower_cutoff": {"over_the_form_given_at_+1_eV": 0.26, "film's_furthest_atom_from_its_first_place_Å": 1.7}}], "level_(+1/−1)_from_the_conduction_edge_eV": {"r²SCAN": 0.53, "HSE06": 0.32, "DD-PBE0": -0.16, "HISS": -0.04, "HSE06, relaxed": 0.3}, "that_level_with_each_form_at_−1_eV": {"searched as H⁻ on metal": {"r²SCAN": 0.53, "HSE06": 0.32, "DD-PBE0": -0.16, "HISS": -0.04, "HSE06, relaxed": 0.3}, "searched as a hydroxyl beside two trapped electrons": {"r²SCAN": 0.63, "HSE06": 0.4, "DD-PBE0": -0.09, "HISS": 0.01}}, "that_level_with_the_lower_forms_one_hop_away_eV": {"r²SCAN": 0.46, "HSE06": 0.27, "DD-PBE0": -0.22, "HISS": -0.09, "HSE06, relaxed": 0.24}, "stable_charge_at_the_conduction_edge,_before_any_hop": {"r²SCAN": "+1", "HSE06": "+1", "DD-PBE0": "−1", "HISS": "−1", "HSE06, relaxed": "+1"}, "those_methods_agree_on_it": false, "notes": ["In the second form at −1, in r²SCAN, the highest filled level lies over the conduction edge or within 0.3 eV of it, so in a larger cell the band may take its electrons.", "In the second form at −1, relaxing in HSE06 led to another structure, with a move of 0.6 Å, so that has no value.", "In the second form at −1, a start whose charge was trapped further off, and so doesn't count as this defect's, lay 0.7 eV lower in the search."], "note_on_the_runs": "A run of rough relaxations has up to four, with the time of all and the steps of the longest.", "run_times": ["rough r²SCAN relaxations of a search, in our DFT code, 56 runs (180 to 181 atoms): 87 to 3,570 s each on 4 vCPUs (AMD EPYC, Intel Xeon).", "relaxations with a learned potential, and not DFT, 2 runs (181 atoms): 6 to 8 s each on one shared H100.", "r²SCAN relaxation and single point, in our DFT code, 4 runs (180 to 181 atoms): 179 to 594 s each on 8 vCPUs (AMD EPYC, Intel Xeon).", "single points in HSE06, DD-PBE0, HISS, with the search for lower states, in our DFT code, 4 runs (180 to 181 atoms): 41 to 62 s each on one H100.", "HSE06 relaxation and single point, in our DFT code, 4 runs (180 to 181 atoms): 25 to 33 s each on one H100.", "r²SCAN force constants by finite differences, in our DFT code, 3 runs (181 atoms): 364 to 557 s each on 8 vCPUs (AMD EPYC, Intel Xeon).", "the molecule H₂ in each method, in our DFT code (2 atoms): 52 s on one H200.", "single points in r²SCAN, HSE06, DD-PBE0, HISS, with the search for lower states, in our DFT code (180 atoms): 153 s on one H100.", "single points in HSE06, with the search for lower states, in our DFT code (180 atoms): 43 s on one H100."]}